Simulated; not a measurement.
{"formula": "NaPaTiO5", "space_group": "C2/c", "property": "effective masses", "method": {"name": "r²SCAN without spin–orbit coupling or phonons, as the bare bands' conductivity masses, averaged over each edge's carriers at 300 K", "program": "The DFT code and BoltzTraP2 26.3.1"}, "notes": ["A carrier's mass is the harmonic mean over directions.", "The distance to the next band is the least at one k-point, among the states within 0.1 eV of the edge.", "Values are capped at 50 mₑ. A heavier mass is only rough, and the interpolation's noise can make it far too light.", "In reality an actinide's 5f bands are much changed by spin–orbit coupling and by correlation, which are left out, so the figures for any edge that is made of them are only a rough guide.", "Coordinates of k are in the reciprocal axes of the conventional cell.", "The remaining notes are on the crystal's structure and ground state.", "Few compounds of Pa have been made, so a missing competing phase is likelier than usual.", "Where empty 5f levels set the gap, that in r²SCAN can be far narrower than a hybrid functional's, and we haven't tested it against measurement.", "With spin–orbit coupling a gap in r²SCAN is usually too narrow, so it needn't be nearer the real one than the gap without."], "caution": "Some of these results are doubtful; see the notes after them.", "values": {"electron_mass_mₑ": 26, "electron_masses_by_direction_mₑ": {"along c": 9.1, "along b": "over 50", "normal to the bc plane": "over 50"}, "electron_density_of_states_mass_mₑ": 24, "effective_density_of_conduction_states_at_300_K_per_cm3": 2.9e+21, "conduction_bottom_at": "Γ", "distance_to_the_next_conduction_band_eV": 0.0, "hole_mass_mₑ": 2.4, "hole_masses_by_direction_mₑ": {"along c": 0.89, "along b": 12, "normal to the bc plane": "over 50"}, "hole_density_of_states_mass_mₑ": 6.1, "effective_density_of_valence_states_at_300_K_per_cm3": 3.8e+20, "valence_top_at": "zone-boundary point k = (0, 1, 0)", "distance_to_the_next_valence_band_eV": 0.19}, "structure": {"cell": {"a": 7.94, "b": 9.229, "c": 8.07, "beta": 117.16}, "sites": [["Na", "4e", 0, 0.3224, 0.25], ["Pa", "4a", 0, 0, 0], ["Ti", "4e", 0, 0.6582, 0.25], ["O", "4e", 0, 0.0737, 0.25], ["O", "8f", 0.0434, 0.2281, 0.5883], ["O", "8f", 0.1935, 0.4668, 0.873]], "relaxed_in": "r²SCAN", "starting_structure": "a calculated one from the Alexandria database"}, "ground_state": {"method": "r²SCAN", "program": "dft", "energy_above_hull_meV_per_atom": 73, "magnetic_order": "none"}, "notes_on_the_results": {"notes": ["Electrons, whose edge lies at Γ: 9.13 mₑ along c, 270 along b and 340 normal to the bc plane, with a harmonic mean of 25.8. Their density-of-states mass, with all bands and valleys, is 23.9 mₑ. At the edge's own wavevector, the next band lies 0.15 eV higher. Among the states within 0.1 eV of the edge, that vertical distance falls to zero.", "Holes, whose edge lies at the zone-boundary point k = (0, 1, 0): 0.89 mₑ along c, 11.6 along b and 60 normal to the bc plane, with a harmonic mean of 2.44. Their density-of-states mass, with all bands and valleys, is 6.11 mₑ. At the edge's own wavevector, the next band lies 0.42 eV lower. Among the states within 0.1 eV of the edge, that vertical distance falls to about 0.19 eV.", "HSE06 puts the conduction bottom at zone-boundary point k = (0, 1, 0), so the electrons' masses may differ from these.", "With spin–orbit coupling the conduction bottom is at the zone-boundary point k = (0.5, 0.5, 0), so the electrons' masses may differ from these.", "A check of the slopes at some points suggests that the interpolation makes the electrons about 8% too heavy."], "on_the_method": {"known_error": "We have no test on bands as narrow as its electrons', whose masses depend strongly on the functional, and whose real carriers often hop as small polarons."}}, "run_times": {"this_property": ["r²SCAN single point with band energies, 5 runs (16 atoms, 36 k-points): from 5 s (bands at 55 k-points) to 15 s (bands at 263 k-points) on 16 vCPUs, summing to 61 s.", "BoltzTraP2, band interpolation and Boltzmann transport (16 atoms, 10 bands, 573 irreducible k-points): 11 s on 4 vCPUs (AMD EPYC).", "Together these used 17 vCPU-minutes."]}}